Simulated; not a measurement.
{"formula": "BaRu2O6", "space_group": "Pbam", "property": "relaxed structure and formation energy", "method": {"name": "r²SCAN", "program": "dft", "known_error": "On oxides and halides in our tests, it missed measured formation enthalpies by 0.07 eV per atom and volumes by 1% on average. Its competing phases and elements may have used one too. Put on one zero, their energies agreed within 0.13 meV per atom in nine of ten, but about one magnetic run in fifty ended in another state."}, "notes": ["A learned potential took the relaxation's first steps, and DFT finished it. No distortion of lower symmetry was looked for, except any that an order of spins or orbitals brings, so the crystal may be unstable against one.", "The hull is built from a list of measured and predicted phases of these elements, in the same method. Most of those were relaxed by a learned potential and then loosely by DFT, which in a few left the potential's cell as it was.", "In our tests the cohesive energies of 22 transition metals missed by 0.4 eV per atom on average, and a compound carries its elements' errors in proportion.", "A label such as O1 counts that element's sites, in the structure's order.", "The formation energy is relative to bcc Ba, hcp Ru and O₂ molecules.", "Its gap is called direct or indirect in the zone of the magnetic cell, which is twice as large as the crystal's primitive cell and folds its bands.", "The calculation leaves out spin–orbit coupling, which is strong on Ru, and can change or remove the moments, and with them the order and any gap.", "r²SCAN can choose the wrong magnetic order, or give one to a crystal that really has none."], "caution": "Some of these results are doubtful; see the notes after them.", "structure": {"cell": {"a": 6.037, "b": 10.097, "c": 3.815}, "sites": [["Ba", "2a", 0, 0, 0], ["Ru", "4h", 0.0758, 0.3549, 0.5], ["O", "4g", 0.0846, 0.3519, 0], ["O", "4h", 0.1177, 0.7973, 0.5], ["O", "4h", 0.1935, 0.5357, 0.5]], "relaxed_in": "r²SCAN", "before_relaxation": {"source": "a calculated one from the Open Quantum Materials Database", "space_group": "Pbam", "cell": {"a": 6.044, "b": 10.155, "c": 3.804}, "sites": [["Ba", "2a", 0, 0, 0], ["Ru", "4h", 0.0777, 0.3546, 0.5], ["O", "4g", 0.0827, 0.3517, 0], ["O", "4h", 0.1147, 0.8003, 0.5], ["O", "4h", 0.194, 0.5379, 0.5]]}}, "values": {"formation_energy_eV_per_atom": -1.604, "energy_above_hull_meV_per_atom": 62, "cohesive_energy_eV_per_atom": 5.12, "band_gap_eV": 0.45, "gap_is_direct": false, "least_direct_gap_eV": 0.47, "density_g_per_cm3": 6.22, "volume_Å3_per_atom": 12.92, "magnetic_order": "antiferromagnetic", "kind_of_order_is_decided_in_this_method": true, "net_moment_μB_per_formula_unit": 0.0, "dimensions_of_bonding": 3, "is_polar": false, "nearest_neighbours_Å": {"Ru–O": 1.91, "Ba–O": 2.68}, "neighbours": {"Ba": "10 O (4 at 2.68, 4 at 2.89 and 2 at 2.92 Å) [2 more O at 3.59 Å]", "Ru": "6 O at 1.91 to 1.96 Å [RuO₆ octahedron, angles 77 to 110°]", "O1": "2 Ru at 1.91 Å (176° apart) and 1 Ba at 2.92 Å", "O2": "2 Ru at 1.93 and 1.94 Å (145° apart) and 2 Ba at 2.89 Å", "O3": "2 Ru at 1.96 Å (103° apart) and 2 Ba at 2.68 Å"}, "shortest_distances_of_other_pairs_Å": {"Ru–Ru": 3.07, "Ba–Ru": 3.51, "Ba–Ba": 3.81}, "lowest_mixture_of_other_formulas": [{"formula": "Ba2Ru7O18", "space_group": "P-1", "share_of_atoms": 0.6, "formation_energy_eV_per_atom": -1.512, "structure_is_from": "the Materials Project"}, {"formula": "BaRuO4", "space_group": "P2_1/c", "share_of_atoms": 0.4, "formation_energy_eV_per_atom": -1.811, "structure_is_from": "Alexandria"}], "energy_above_that_mixture_meV_per_atom": 27}, "notes_on_the_results": {"notes": ["Through its 10 O, Ba shares faces with 2 Ba and 4 Ru, and corners with 8 Ru. Through its 6 O, Ru shares faces with 2 Ba, an edge with 1 Ru, and corners with 4 Ba and 4 Ru (Ru–O–Ru 145 to 176°).", "The crystal lies 62 meV per atom above another structure of this formula, one built by analogy with a form of SrRu₂O₆, in space group P-31m. That structure has a formation energy of −1.666 eV per atom and 14.9 Å³ per atom, and is listed with 9 atoms in its primitive cell. On its own mesh of k-points, that structure's gap is 1.1 eV in r²SCAN (a full calculation may find another magnetic order, and a gap that differs by about 1 eV).", "Without a U, the gap in r²SCAN of a compound with moments on an open d shell can be several times too narrow."]}, "run_times": {"relaxation_and_ground_state": ["The learned potential PET-MAD, first guess at the structure, which DFT may not use (18 atoms): 11 s on 4 vCPUs (AMD EPYC).", "r²SCAN single point, 2 runs (18 atoms): 14 s (126 k-points, light settings) and 21 s (40 k-points, spin-polarised) on 4 vCPUs (AMD EPYC).", "r²SCAN single point, 17 runs (spin-polarised): from 10 s (18 atoms, 126 k-points, light settings) to 33 s (18 atoms, 392 k-points) on 16 vCPUs (AMD EPYC), summing to 5.3 min.", "r²SCAN relaxation, 4 runs (spin-polarised): from 34 s (18 atoms, 180 k-points, 6 steps) to 49 s (18 atoms, 392 k-points, 5 steps) on 16 vCPUs (AMD EPYC), summing to 2.7 min.", "r²SCAN single point with band energies, 2 runs (36 atoms, 80 k-points, spin-polarised): 29 s (bands at 12 k-points) and 64 s (bands at 73 k-points) on 16 vCPUs (AMD EPYC).", "Together these used 2.6 vCPU-hours."]}}